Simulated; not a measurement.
{"material": "amorphous Zr₆₆.₇Ni₃₃.₃", "nominal_atomic_percent": {"Ni": 33.3, "Zr": 66.7}, "how_its_cells_were_made": "The learned potential PET-MAD-S 1.6 cooled 6 melts of about 99 atoms (starting temperature 1700 to 2000 K) at 14 to 16 K/ps, with its pressure corrected to DFT's, to 45% of their starting temperature, and then to 300 K in a few ps. VASP, in r²SCAN at one k-point, without spin, then relaxed each glass's atoms and volume at 0 K. So fast a quench leaves more disorder than a real glass has, and the composition may really crystallise or unmix.", "cell": "Number 3 of 6. One cell's values scatter about the glass's.", "atoms_in_the_cell": {"Ni": 33, "Zr": 66}, "structure": {"method": "A learned potential's quench, relaxed in r²SCAN by VASP.", "cubic_cell_side_angstrom": 12.303, "positions_angstrom": {"Ni": [[6.02, 0.85, 4.46], [6.67, 2.87, 0.77], [11.6, 4.98, 5.64], [6.36, 9.39, 9.97], [2.75, 3.09, 7.56], [7.76, 3.01, 5.1], [6.82, 11.1, 2.6], [0.3, 12.14, 9.67], [5.63, 7.54, 8.2], [5.24, 12.11, 6.58], [10.07, 8.59, 0.86], [8.86, 11.25, 3.93], [7.85, 4.17, 2.79], [8.58, 5.32, 11.66], [2.93, 11.05, 6.24], [11.16, 1.12, 6.25], [6.44, 4.99, 4.98], [10.19, 0.97, 1.65], [8.98, 8.02, 6.08], [10.98, 9.89, 3.24], [3.7, 6.96, 6.62], [7.11, 6.57, 3.05], [1.39, 0.25, 4.45], [4.38, 5.59, 11.02], [11.89, 4.99, 9.5], [12.1, 2.96, 11.19], [1.76, 8.83, 0.13], [8.05, 2.1, 8.46], [1.58, 3.66, 0.53], [2.77, 8.84, 2.45], [4.37, 10.96, 10.32], [3.98, 2.85, 9.76], [3.13, 7.42, 8.94]], "Zr": [[10.07, 3.3, 6.99], [2.0, 10.25, 9.9], [6.6, 3.51, 10.26], [9.38, 6.19, 1.75], [9.04, 5.63, 4.93], [7.49, 5.07, 7.55], [0.68, 11.83, 7.06], [6.4, 7.37, 5.72], [4.52, 5.19, 8.51], [10.07, 3.0, 3.91], [10.98, 0.63, 11.51], [2.53, 6.46, 0.86], [1.9, 1.11, 11.44], [4.56, 6.22, 3.27], [8.03, 8.9, 8.14], [7.97, 1.26, 2.8], [3.96, 8.92, 5.06], [11.16, 0.11, 3.9], [10.01, 7.3, 10.74], [11.94, 5.08, 3.05], [11.9, 5.31, 12.26], [8.4, 0.73, 5.93], [3.38, 10.7, 0.55], [3.85, 4.55, 5.69], [0.95, 7.32, 10.19], [4.61, 9.84, 7.99], [12.3, 2.25, 1.75], [4.39, 8.16, 11.19], [6.95, 6.63, 10.11], [0.35, 2.47, 8.54], [12.26, 7.95, 2.02], [8.94, 10.4, 10.59], [9.31, 10.95, 1.27], [4.1, 3.51, 0.28], [7.59, 8.23, 0.23], [10.18, 0.2, 8.49], [8.04, 1.0, 11.52], [0.69, 2.83, 5.19], [5.88, 2.43, 7.08], [11.77, 9.75, 11.56], [2.03, 4.39, 10.39], [1.65, 8.62, 7.15], [5.52, 8.9, 2.45], [6.36, 10.8, 12.26], [10.37, 6.35, 7.87], [1.82, 6.7, 4.44], [2.54, 4.14, 2.92], [3.48, 1.43, 5.45], [6.31, 5.51, 0.72], [3.97, 11.33, 3.63], [8.73, 8.67, 3.56], [5.03, 0.94, 10.99], [1.11, 9.94, 4.26], [5.49, 3.2, 3.44], [9.39, 3.29, 0.72], [6.84, 12.03, 8.73], [0.52, 11.32, 1.45], [1.16, 5.45, 7.38], [10.2, 10.33, 6.03], [6.71, 10.49, 5.32], [2.56, 1.17, 2.3], [9.77, 3.64, 10.0], [5.36, 0.83, 1.6], [3.37, 0.62, 8.45], [11.54, 7.58, 5.21], [11.38, 9.31, 8.62]]}}, "density": {"method": "The volume that VASP's r²SCAN gave after the learned potential's quench.", "known_error": "Against 31 measured amorphous metals it was 3% high on average, and its root-mean-square error in a change was 9%.", "g_per_cm3": 7.1}, "resistivity": {"method": "Calculated by the Kubo–Greenwood formula, in r²SCAN without spin, by our plane-wave PAW DFT code, at 500 eV on a shifted 3×3×3 mesh. The formula's delta function is broadened to a half-width of 0.1 eV at 1/e of its height. The conductivity is averaged over the axes. The structure is VASP's relaxed one, with no thermal motion, so the temperature enters only by the Fermi function. Spin–orbit coupling, localisation beyond the cell, and a real sample's impurities, voids and surfaces are left out.", "known_error": "It narrowly missed our bar on 93 measured amorphous metals with under 40% of Mn, Fe and Co. It was about 10% low on average, and the root-mean-square error of the logarithm was 26% (32% among films), against 53% for one constant. By a split made afterwards, the 71 that are based on transition metals give 21% against 28%, with 83% of clearly different pairs in the right order, where our bar is 85%. All ten that measure over 300 µΩ cm came out at 0.4 to 0.7 of that. Only one of the 93 held nitrogen, and none was a boride or phosphide of an early transition metal.", "cautions": ["Some of these results are doubtful; see the notes after them."], "at_300_k_microohm_cm": 168.0, "at_other_broadenings_microohm_cm": {"0.05 eV": 174.0, "0.2 eV": 163.0, "0.4 eV": 155.0}, "notes_on_the_results": {"cautions": ["In this cell, the program found no broadening at which the conductivity is level at 300 K.", "Among the checked alloys that were calculated at 100 to 200 µΩ cm, one constant did as well as this method (22%), so a small difference from another such alloy may not be real."]}}, "density_of_states": {"method": "Our sums over the same levels, in r²SCAN without spin, by our plane-wave PAW DFT code, each broadened by exp(−x²/s²) with s = 0.15 eV, and counting both spins.", "known_error": "It wasn't checked against measurements. A measured Sommerfeld coefficient is larger than the bare one, by the electrons' coupling to vibrations and spins.", "at_the_fermi_level_per_ev_and_atom": 0.94}, "run_times": ["r²SCAN ground state and Kubo–Greenwood sums in our DFT code (99 atoms): 369 s on 16 vCPUs (AMD EPYC)."]}